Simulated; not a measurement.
{"formula": "Y4Ag3Zn", "space_group": "Pmm2", "property": "Bader charges", "method": {"name": "r²SCAN, with Bader's analysis of the density", "program": "our DFT code", "known_error": "In our tests on over 100 crystals, our DFT code's and VASP's mean charges of an element differed by 0.01 e in the median, and by about 0.3 e at most, in perchlorates, where our DFT code's match a calculation with all the electrons."}, "notes": ["Sites are numbered by element in the order of the structure's list, and are given only where an element's atoms differ by 0.05 e or more.", "A Bader charge is not an oxidation state: in a salt it's usually smaller, and in an alloy it also counts how the atoms share the space.", "Our own script averages the atoms' charges, and gives any maximum of the density on a bond between two like atoms of a non-metal or metalloid to those atoms.", "Electrons between the atoms, as in an electride, count as an atom's unless the density has a maximum there."], "caution": "The crystal's structure or ground state is in some doubt; see the notes after the results.", "values": {"mean_charges_e": {"Y": 1.56, "Ag": -1.6, "Zn": -1.41}, "charges_of_unlike_sites_e": {"Y1": 1.51, "Y2": 1.57, "Y3": 1.58, "Y4": 1.56, "Ag1": -1.57, "Ag2": -1.58, "Ag3": -1.66}, "mean_basin_volumes_Å3": {"Y": 18.3, "Ag": 31.1, "Zn": 28.5}}, "structure": {"cell": {"a": 3.734, "b": 4.707, "c": 11.087}, "sites": [["Y", "1a", 0, 0, 0], ["Y", "1b", 0, 0.5, 0.2838], ["Y", "1c", 0.5, 0, 0.5001], ["Y", "1d", 0.5, 0.5, 0.7876], ["Ag", "1a", 0, 0, 0.7207], ["Ag", "1b", 0, 0.5, 0.5626], ["Ag", "1c", 0.5, 0, 0.2172], ["Zn", "1d", 0.5, 0.5, 0.0649]], "relaxed_in": "r²SCAN", "starting_structure": "a calculated one from the Alexandria database"}, "ground_state": {"method": "r²SCAN", "program": "our DFT code", "energy_above_hull_meV_per_atom": 41, "magnetic_order": "ferromagnetic", "kind_of_order_is_decided_in_this_method": false}, "notes_on_the_results": {"notes": ["The remaining notes are on the crystal's structure and ground state.", "Another structure of this formula, one from Alexandria in space group P4/mmm, lies 40 meV per atom below the crystal.", "The magnetic order is undecided, since a rougher run with opposed spins, which are slight within the atomic spheres, ended near or below parallel spins and wasn't followed up. DFT often gives a metal weak moments that the real one lacks, so this one's may not be real."]}, "run_times": {"this_property": ["Our DFT code, r²SCAN single point with Bader charges (8 atoms, 480 k-points, spin-polarised): 59 s on 16 vCPUs (AMD EPYC)."]}}